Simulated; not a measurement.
{"capacitor": "A film of tetragonal (P4mm) KNbO₃ (001), 16 cation planes thick, ending in NbO₂ below and KO above, at the polar bulk's lattice, between Pt(001) electrodes", "model": "It's a periodic stack at 0 K, which starts as one domain with abrupt, coherent interfaces, though the search may move their outermost anions. One slab of the electrode joins the film's top to the next image's bottom, which shorts the capacitor. The cell's area is 15.8 Å², each plane has 1 of the film's cations, and the electrodes are strained onto it. All but three planes at each face of the film move sideways as one, so in its middle the octahedra can't tilt, nor the film polarise in its plane. Each electrode is centred on the fourfold axis of a simple perovskite's cell, and the stack is held to whatever symmetry it has.", "method": "Plane-wave PAW DFT in VASP 6.6.1 at 520 eV, with 9 irreducible k-points, Gaussian smearing of 0.15 eV and no spin. For each face the learned potential PET-MAD proposed structures, from the registries that keep a simple perovskite's fourfold axis, at one orientation of the electrode. The whole stack's atoms and its third cell vector were then relaxed in r²SCAN+rVV10, with PET-MAD proposing the steps. Every other method is a single point on that structure. A barrier is the distance from the Fermi level to the film's band edge, extrapolated to its outermost cations along the straight line of the electrostatic potential at its middle's atoms, whose slope is the field. In a polar (001) fluorite that line is fitted with a tail from each face, which falls to 31% a plane, so its field is the one that the middle would have without the faces' distortions. r²SCAN+rVV10's edges are those of a crystal that repeats the film's middle, on a Γ-centred mesh and without spin–orbit coupling. Each other method's edges are those, moved by its difference from r²SCAN+rVV10 in the bulk. r²SCAN+rVV10, PBEsol, LDA and RPBE, whose gaps are too small, are each self-consistent in the whole stack, as is TASK, whose gap is wider. The values with HSE06's edges keep r²SCAN+rVV10's potential and Fermi level in the stack. The polarisation is the Berry phase of the crystal that repeats the middle, and the displacement field adds the electrons' response to the film's field, by PBEsol's optical permittivity. A layer's offset is null where it lacks a fifth or more of the bulk's anions. A contact is a pair within 1.2 times the sum of its covalent radii, and isn't a bond where anions lie between two metals.", "known_errors": "These ideal interfaces miss our marks against measured ones, which are rough, oxidised and full of defects. Our 52 barriers with HSE06's edges are a mean of 0.6 eV (28%) off, counting three that we couldn't calculate as wholly wrong, and their changes between electrodes 0.47 eV (94%), with 71% of signs right. In GaN the Fermi level always came out too near the valence band, by up to 1.2 eV. In our own tests, HSE06 in the whole stack differed from its edges alone by a mean of 0.15 eV, and by up to 0.7 (25%). An electrode twice as thick moved two stacks' barriers by up to 0.07 eV (3%), and Quantum ESPRESSO matched VASP's PBEsol barriers to a mean of 0.01 eV (under 1%). The barriers' changes on switching also miss our mark. Eight are a mean of 0.7 eV (130%) from measured ones, which is worse than guessing no change. SrRuO₃'s screening length on BaTiO₃ is 2.1 and 3.4 times two measured ones. An electrode twice as thick moved two stacks' changes by 0.05 eV (14 and 10%). Faces of nearly the same energy can have very different barriers, and the search can miss a lower one. Between HfO₂, Hf₀.₅Zr₀.₅O₂ and ZrO₂ on one electrode, beyond the usual shift between those films, 30% of the barriers differed by over 0.25 eV (14% of their mean), and the worst by 2.5 eV, which can reverse the change on switching. So such a difference may come from the face that was found, and not from the film or electrode.", "numerical_checks": {"polarised_upwards": "The relaxation took 9 DFT points, and left a largest force of 0.011 eV/Å. A single point with spin kept some moments, but changed the energy by under 0.005 eV a cell, which is too little to tell whether the stack is magnetic. A finer k-mesh moves PBEsol's barriers by up to 0.087 eV (5.6% of its gap), and the voltage across the film from -0.039 to -0.009 V (by 76%).", "polarised_downwards": "The relaxation took 8 DFT points, and left a largest force of 0.027 eV/Å. A single point with spin kept some moments, but changed the energy by under 0.005 eV a cell, which is too little to tell whether the stack is magnetic. A finer k-mesh moves PBEsol's barriers by up to 0.093 eV (6.0% of its gap), and the voltage across the film from 0.010 to 0.042 V."}, "doubts": ["Some of these results are doubtful; see the notes after them."], "the_film's_bulk": {"lattice": "stress-free", "atoms_in_its_cell": 5, "that_cell's_r²SCAN+rVV10_edges_A": [3.97, 3.97, 4.063], "angles_deg": [90.0, 90.0, 90.0], "gaps_eV": {"r²SCAN+rVV10": 1.98, "PBEsol": 1.55, "LDA": 1.53, "RPBE": 1.64, "TASK": 2.44, "HSE06": 2.91}, "the_polar_phase's_r²SCAN+rVV10_polarisation_across_the_film_uC_per_cm2": 37.8, "its_PBEsol_optical_permittivity": 5.02}, "the_electrodes": {"crystal": "fcc Pt", "face": "Pt(001)", "r²SCAN+rVV10_bulk_a_b_c_A": [3.935, 3.935, 3.935], "principal_strains_to_fit_the_film_percent": [0.9, 0.9], "atomic_planes": 5, "atoms_in_its_first_plane": {"Pt": 2}}, "polarised_upwards": {"outcome": "It stays polar, with 99% of the bulk's polarisation across its middle.", "between_the_outermost_cation_planes_A": 30.16, "barriers_at_the_bottom_and_top_eV": {"HSE06's edges on r²SCAN+rVV10's line-up": {"for_electrons": [0.29, 0.27], "for_holes": [2.62, 2.64]}, "r²SCAN+rVV10": {"for_electrons": [0.06, 0.05], "for_holes": [1.92, 1.93]}, "PBEsol": {"for_electrons": [-0.06, -0.1], "for_holes": [1.61, 1.65]}, "LDA": {"for_electrons": [-0.06, -0.11], "for_holes": [1.59, 1.63]}, "RPBE": {"for_electrons": [-0.02, -0.05], "for_holes": [1.67, 1.7]}, "TASK": {"for_electrons": [0.2, 0.22], "for_holes": [2.24, 2.23]}, "PBEsol_on_a_finer_k-mesh": {"for_electrons": [0.0, -0.01], "for_holes": [1.55, 1.56]}}, "upward_field_in_the_film_MV_per_cm": {"r²SCAN+rVV10": -0.1, "PBEsol": -0.1, "LDA": -0.2, "RPBE": -0.1, "TASK": 0.0}, "r²SCAN+rVV10_in_the_middle": {"upward_polarisation_of_its_structure_at_no_field_uC_per_cm2": 37.5, "upward_displacement_field_uC_per_cm2": 37.5, "strain_across_the_film_percent": 0.0}, "r²SCAN+rVV10_cation_planes_from_the_bottom": {"height_A": [0.0, 2.01, 4.07, 6.04, 8.14, 10.1, 12.2, 14.16, 16.26, 18.22, 20.32, 22.29, 24.38, 26.33, 28.45, 30.16], "cations'_offset_above_their_layer's_anions_A": [0.03, 0.13, 0.15, 0.11, 0.16, 0.11, 0.16, 0.11, 0.16, 0.11, 0.16, 0.11, 0.16, 0.09, 0.18, -0.15], "that_offset_in_the_bulk_A": [0.16, 0.11, 0.16, 0.11, 0.16, 0.11, 0.16, 0.11, 0.16, 0.11, 0.16, 0.11, 0.16, 0.11, 0.16, 0.11], "states_at_the_Fermi_level_per_eV_and_cation": [0.17, 0.0054, 0.0086, 0.00014, 0.0007, 8.3e-06, 8.6e-05, 1.1e-06, 5.8e-05, 1.1e-06, 0.00038, 7.9e-06, 0.0039, 0.00011, 0.046, 0.019], "cations'_mean_Bader_charge_e": [2.65, 0.84, 2.84, 0.83, 2.84, 0.83, 2.85, 0.83, 2.84, 0.83, 2.85, 0.83, 2.84, 0.83, 2.8, 0.8]}, "r²SCAN+rVV10_interfaces": {"bottom": {"outermost_cations_to_the_electrode's_first_plane_A": 2.21, "that_plane's_buckling_A": 0.0, "outermost_non-metals'_heights_beyond_those_cations_A": {"O": [0.03, 0.03]}, "contacts_from_the_film_to_the_electrode": [{"pair": "O–Pt", "per_nm2": 12.7, "shortest_and_mean_A": [2.18, 2.18]}, {"pair": "Nb–Pt", "per_nm2": 25.4, "shortest_and_mean_A": [2.97, 2.97]}], "Bader_charge_of_the_electrode's_nearer_half_e_per_nm2": -0.45, "outermost_non-metals'_mean_Bader_charges_e": {"O": -1.14}, "search": "Of 4 structures relaxed on PET-MAD, no other was distinct and low enough to try in DFT."}, "top": {"outermost_cations_to_the_electrode's_first_plane_A": 2.58, "that_plane's_buckling_A": 0.43, "outermost_non-metals'_heights_beyond_those_cations_A": {"O": [0.15]}, "contacts_from_the_film_to_the_electrode": [{"pair": "O–Pt", "per_nm2": 6.3, "shortest_and_mean_A": [2.22, 2.22]}, {"pair": "K–Pt", "per_nm2": 31.7, "shortest_and_mean_A": [2.8, 3.5]}], "Bader_charge_of_the_electrode's_nearer_half_e_per_nm2": 0.21, "outermost_non-metals'_mean_Bader_charges_e": {"O": -1.09}, "search": "Of 4 structures relaxed on PET-MAD, no other was distinct and low enough to try in DFT."}}, "r²SCAN+rVV10_structure": {"formula": "Nb8O24K8Pt10", "cell_A": [[3.97, 0.0, 0.0], [0.0, 3.97, 0.0], [0.0, -1.985, 42.799]], "atoms_x_y_z_A": "Pt 0.00 0.00 -4.22; Pt 1.98 1.98 -4.21; Pt 1.98 0.00 -2.22; Pt 0.00 1.98 -2.21; O 1.98 0.00 -0.03; O 0.00 1.98 -0.03; Nb 1.98 1.98 0.00; O 1.98 1.98 1.88; K 0.00 0.00 2.01; O 1.98 0.00 3.92; O 0.00 1.98 3.92; Nb 1.98 1.98 4.07; O 1.98 1.98 5.93; K 0.00 0.00 6.04; O 1.98 0.00 7.98; O 0.00 1.98 7.98; Nb 1.98 1.98 8.14; O 1.98 1.98 9.99; K 0.00 0.00 10.10; O 1.98 0.00 12.04; O 0.00 1.98 12.04; Nb 1.98 1.98 12.20; O 1.98 1.98 14.06; K 0.00 0.00 14.16; O 1.98 0.00 16.10; O 0.00 1.98 16.10; Nb 1.98 1.98 16.26; O 1.98 1.98 18.12; K 0.00 0.00 18.22; O 1.98 0.00 20.16; O 0.00 1.98 20.16; Nb 1.98 1.98 20.32; O 1.98 1.98 22.18; K 0.00 0.00 22.29; O 1.98 0.00 24.22; O 0.00 1.98 24.22; Nb 1.98 1.98 24.38; O 1.98 1.98 26.24; K 0.00 0.00 26.33; O 1.98 0.00 28.27; O 0.00 1.98 28.27; Nb 1.98 1.98 28.45; K 0.00 0.00 30.16; O 1.98 1.98 30.31; Pt 1.98 1.98 32.53; Pt 0.00 0.00 32.96; Pt 1.98 0.00 34.70; Pt 0.00 1.98 34.72; Pt 0.00 0.00 36.63; Pt 1.98 1.98 36.66"}}, "polarised_downwards": {"outcome": "Its polarisation reversed.", "between_the_outermost_cation_planes_A": 30.18, "barriers_at_the_bottom_and_top_eV": {"HSE06's edges on r²SCAN+rVV10's line-up": {"for_electrons": [0.26, 0.34], "for_holes": [2.65, 2.58]}, "r²SCAN+rVV10": {"for_electrons": [0.04, 0.11], "for_holes": [1.94, 1.87]}, "PBEsol": {"for_electrons": [-0.08, -0.07], "for_holes": [1.63, 1.62]}, "LDA": {"for_electrons": [-0.08, -0.06], "for_holes": [1.6, 1.59]}, "RPBE": {"for_electrons": [-0.04, -0.01], "for_holes": [1.69, 1.65]}, "TASK": {"for_electrons": [0.18, 0.28], "for_holes": [2.27, 2.17]}, "PBEsol_on_a_finer_k-mesh": {"for_electrons": [-0.01, 0.03], "for_holes": [1.57, 1.52]}}, "upward_field_in_the_film_MV_per_cm": {"r²SCAN+rVV10": 0.2, "PBEsol": 0.0, "LDA": 0.0, "RPBE": 0.1, "TASK": 0.3}, "r²SCAN+rVV10_in_the_middle": {"upward_polarisation_of_its_structure_at_no_field_uC_per_cm2": 37.9, "upward_displacement_field_uC_per_cm2": 38.0, "strain_across_the_film_percent": 0.0}, "r²SCAN+rVV10_cation_planes_from_the_bottom": {"height_A": [0.0, 2.01, 4.07, 6.04, 8.13, 10.1, 12.2, 14.16, 16.26, 18.23, 20.33, 22.29, 24.39, 26.34, 28.46, 30.18], "cations'_offset_above_their_layer's_anions_A": [0.03, 0.14, 0.16, 0.11, 0.16, 0.11, 0.16, 0.11, 0.16, 0.11, 0.16, 0.11, 0.16, 0.09, 0.18, -0.14], "that_offset_in_the_bulk_A": [-0.16, -0.11, -0.16, -0.11, -0.16, -0.11, -0.16, -0.11, -0.16, -0.11, -0.16, -0.11, -0.16, -0.11, -0.16, -0.11], "states_at_the_Fermi_level_per_eV_and_cation": [0.18, 0.0054, 0.0088, 0.00014, 0.0007, 8.3e-06, 7.9e-05, 9.7e-07, 4.5e-05, 8.6e-07, 0.00036, 6.9e-06, 0.0038, 9.7e-05, 0.047, 0.019], "cations'_mean_Bader_charge_e": [2.65, 0.84, 2.84, 0.83, 2.84, 0.83, 2.84, 0.83, 2.85, 0.83, 2.84, 0.83, 2.84, 0.83, 2.8, 0.8]}, "r²SCAN+rVV10_interfaces": {"bottom": {"outermost_cations_to_the_electrode's_first_plane_A": 2.22, "that_plane's_buckling_A": 0.0, "outermost_non-metals'_heights_beyond_those_cations_A": {"O": [0.03, 0.04]}, "contacts_from_the_film_to_the_electrode": [{"pair": "O–Pt", "per_nm2": 12.7, "shortest_and_mean_A": [2.18, 2.18]}, {"pair": "Nb–Pt", "per_nm2": 25.4, "shortest_and_mean_A": [2.98, 2.98]}], "Bader_charge_of_the_electrode's_nearer_half_e_per_nm2": -0.44, "outermost_non-metals'_mean_Bader_charges_e": {"O": -1.14}, "search": "Of 4 structures relaxed on PET-MAD, no other was distinct and low enough to try in DFT."}, "top": {"outermost_cations_to_the_electrode's_first_plane_A": 2.59, "that_plane's_buckling_A": 0.43, "outermost_non-metals'_heights_beyond_those_cations_A": {"O": [0.14]}, "contacts_from_the_film_to_the_electrode": [{"pair": "O–Pt", "per_nm2": 6.3, "shortest_and_mean_A": [2.23, 2.23]}, {"pair": "K–Pt", "per_nm2": 31.7, "shortest_and_mean_A": [2.8, 3.5]}], "Bader_charge_of_the_electrode's_nearer_half_e_per_nm2": 0.2, "outermost_non-metals'_mean_Bader_charges_e": {"O": -1.09}, "search": "Of 4 structures relaxed on PET-MAD, no other was distinct and low enough to try in DFT."}}, "r²SCAN+rVV10_structure": {"formula": "K8O24Nb8Pt10", "cell_A": [[3.97, 0.0, 0.0], [0.0, 3.97, 0.0], [0.0, -1.985, 42.824]], "atoms_x_y_z_A": "Pt 0.00 1.98 -6.17; Pt 1.98 0.00 -6.14; Pt 0.00 0.00 -4.22; Pt 1.98 1.98 -4.21; Pt 1.98 0.00 -2.22; Pt 0.00 1.98 -2.22; O 1.98 0.00 -0.04; O 0.00 1.98 -0.03; Nb 1.98 1.98 0.00; O 1.98 1.98 1.87; K 0.00 0.00 2.01; O 1.98 0.00 3.92; O 0.00 1.98 3.92; Nb 1.98 1.98 4.07; O 1.98 1.98 5.93; K 0.00 0.00 6.04; O 1.98 0.00 7.97; O 0.00 1.98 7.97; Nb 1.98 1.98 8.13; O 1.98 1.98 9.99; K 0.00 0.00 10.10; O 1.98 0.00 12.04; O 0.00 1.98 12.04; Nb 1.98 1.98 12.20; O 1.98 1.98 14.06; K 0.00 0.00 14.16; O 1.98 0.00 16.10; O 0.00 1.98 16.10; Nb 1.98 1.98 16.26; O 1.98 1.98 18.12; K 0.00 0.00 18.23; O 0.00 1.98 20.16; O 1.98 0.00 20.17; Nb 1.98 1.98 20.33; O 1.98 1.98 22.18; K 0.00 0.00 22.29; O 1.98 0.00 24.23; O 0.00 1.98 24.23; Nb 1.98 1.98 24.39; O 1.98 1.98 26.25; K 0.00 0.00 26.34; O 0.00 1.98 28.28; O 1.98 0.00 28.29; Nb 1.98 1.98 28.46; K 0.00 0.00 30.18; O 1.98 1.98 30.32; Pt 1.98 1.98 32.56; Pt 0.00 0.00 32.98; Pt 1.98 0.00 34.73; Pt 0.00 1.98 34.75"}}, "notes_on_the_results": {"doubts": ["With the film polarised upwards, in r²SCAN+rVV10 a band edge at a face is within 0.3 eV of the Fermi level or past it, so carriers may spill into the film and screen it more than they would with the true gap.", "With the film polarised downwards, it didn't keep its starting state throughout. Its polarisation reversed.", "With the film polarised downwards, in r²SCAN+rVV10 a band edge at a face is within 0.3 eV of the Fermi level or past it, so carriers may spill into the film and screen it more than they would with the true gap."]}, "run_times": ["r²SCAN+rVV10 relaxation of the film's bulk crystal in VASP (5 atoms): 540 s on 32 vCPUs (AMD EPYC).", "r²SCAN+rVV10, PBEsol, LDA, RPBE, TASK band edges of the film's bulk crystal in VASP (5 atoms): 44 s on 32 vCPUs (AMD EPYC).", "HSE06 band edges of the film's bulk crystal in VASP (5 atoms): 736 s on 32 vCPUs (AMD EPYC).", "r²SCAN+rVV10 Berry phases and PBEsol optical permittivity of the film's bulk crystal in VASP (5 atoms): 486 s on 32 vCPUs (AMD EPYC).", "r²SCAN+rVV10 relaxation of an electrode's bulk crystal in VASP (4 atoms): 309 s on 16 vCPUs (AMD EPYC).", "search for an interface's structure with the learned potential PET-MAD, 4 runs (27 to 28 atoms): 29 to 34 s each on 8 vCPUs (AMD EPYC).", "first relaxation of a capacitor with the learned potential PET-MAD, 2 runs (50 atoms): 11 to 15 s each on 8 vCPUs (Intel Xeon).", "r²SCAN+rVV10 relaxation of a capacitor in VASP, with steps from PET-MAD, 3 runs (50 atoms): 762 to 3,369 s each on 32 vCPUs (AMD EPYC, Intel Xeon).", "r²SCAN+rVV10 single point of a capacitor in VASP, with Bader charges by critic2, 2 runs (50 atoms): 346 to 426 s each on 32 vCPUs (AMD EPYC).", "PBEsol, LDA, RPBE single points of a capacitor in VASP, 2 runs (50 atoms): 309 to 438 s each on 32 vCPUs (AMD EPYC, Intel Xeon).", "PBEsol single point of a capacitor in VASP, 2 runs (50 atoms): 374 to 480 s each on 32 vCPUs (AMD EPYC).", "r²SCAN+rVV10 single point of a capacitor with spin in VASP, 2 runs (50 atoms): 1,216 to 1,724 s each on 32 vCPUs (AMD EPYC, Intel Xeon).", "TASK single point of a capacitor in VASP, 2 runs (50 atoms): 540 to 574 s each on 32 vCPUs (AMD EPYC, Intel Xeon).", "r²SCAN+rVV10 band edges and Berry phase of a crystal that repeats the film's middle in VASP, 2 runs (5 atoms): 84 to 94 s each on 32 vCPUs (AMD EPYC, Intel Xeon)."]}